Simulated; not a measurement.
{"formula": "Hg2CdO2(SeO4)", "space_group": "P-1", "property": "elastic stiffness", "method": {"name": "r²SCAN, from the stresses under strains of about 1% with the atoms relaxed, at 0 K", "program": "dft", "known_error": "In our tests of r²SCAN on semiconductors and insulators without moments, the bulk modulus was typically 6% from the measured one (167 crystals), and the shear modulus 4%, mostly too high (57)."}, "notes": ["The constants are the independent ones, in Voigt's notation, with x along a and y in the plane of a and b.", "The first three moduli are a polycrystal's, as Hill's means of Reuss's and Voigt's bounds, and they give the sound speeds and the Debye temperature. The hydrostatic bulk modulus is a single crystal's, in the limit of zero pressure. The minimum conductivity is Cahill's estimate of what vibrations alone would carry in the same solid fully disordered, at high temperature, and isn't the crystal's.", "An elastically stable crystal can still have unstable vibrations.", "The values leave out spin–orbit coupling.", "The remaining notes are on the crystal's structure and ground state.", "The gap of an oxide of Zn, Cd, In or tetravalent Sn in r²SCAN is often half the real one."], "caution": "Some of these results are doubtful; see the notes after them.", "structure": {"cell": {"a": 6.917, "b": 7.197, "c": 7.535, "alpha": 74.8, "beta": 68.01, "gamma": 64.23}, "sites": [["Hg", "2i", 0.1555, 0.3569, 0.2951], ["Hg", "2i", 0.3421, 0.6407, 0.7048], ["Cd", "2i", 0.3336, 0.1364, 0.7119], ["Se", "2i", 0.2026, 0.8683, 0.185], ["O", "2i", 0.0595, 0.0735, 0.6707], ["O", "2i", 0.1505, 0.4784, 0.7403], ["O", "2i", 0.2249, 0.081, 0.0437], ["O", "2i", 0.2746, 0.6776, 0.0651], ["O", "2i", 0.3644, 0.793, 0.3261], ["O", "2i", 0.4493, 0.1989, 0.3628]], "relaxed_in": "r²SCAN", "starting_structure": "a measured one from the Crystallography Open Database"}, "values": {"bulk_modulus_GPa": 63.0, "shear_modulus_GPa": 17.8, "young_modulus_GPa": 48.8, "poisson_ratio": 0.37, "elastically_stable": true, "elastic_constants_GPa": {"C11": 169, "C12": 70.5, "C13": 41.2, "C22": 97.0, "C23": 36.2, "C33": 69.2, "C44": 12.0, "C55": 9.1, "C66": 20.7, "C14": -5.4, "C15": 2.3, "C16": -5.3, "C24": -2.5, "C25": 0.9, "C26": -0.4, "C34": -2.9, "C35": 1.6, "C36": 5.3, "C45": 1.6, "C46": -3.4, "C56": -1.6}, "density_g_per_cm3": 7.35, "hydrostatic_bulk_modulus_GPa": 55.9, "bulk_modulus_bounds_GPa": [55.9, 70.1], "shear_modulus_bounds_GPa": [14.8, 20.8], "universal_anisotropy_index": 2.3, "bulk_over_shear_modulus": 3.53, "young_moduli_along_x_y_z_GPa": [110, 61.4, 51.7], "linear_compressibilities_along_x_y_z_per_TPa": [0.97, 5.47, 11.4], "longitudinal_sound_speed_km_per_s": 3.43, "transverse_sound_speed_km_per_s": 1.56, "mean_sound_speed_km_per_s": 1.76, "debye_temperature_K": 209, "minimum_lattice_thermal_conductivity_W_per_m_K": 0.58}, "ground_state": {"method": "r²SCAN", "program": "dft", "energy_above_hull_meV_per_atom": 0, "magnetic_order": "none"}, "notes_on_the_results": {"notes": ["The crystal is so anisotropic that its polycrystal's shear modulus, and what follows from that, is only a rough guide."]}, "run_times": {"this_property": ["r²SCAN relaxation in a fixed cell for the elastic constants, 13 runs (20 atoms, 80 k-points): from 23 s (5 steps) to 43 s (7 steps) on 16 vCPUs, summing to 7.1 min."]}}